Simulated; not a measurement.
{"formula": "Ba4SrS5", "space_group": "Immm", "property": "electric field gradients and quadrupole couplings", "method": {"name": "r²SCAN+rVV10", "program": "dft", "known_error": "In our tests on 74 crystals, 83 quadrupole couplings of various elements lay typically 10% from the measured ones, and within 25% four times in five, though small ones can be far off."}, "notes": ["The gradients are for atoms at rest. Vzz is the tensor's principal value of largest size. A coupling is the size of eQVzz/h, for the isotope's tabulated quadrupole moment Q (Stone, IAEA, INDC(NDS)-0833, 2021). A site's number counts its element's sites in the structure's order.", "The remaining notes are on the crystal's structure and ground state.", "The gap in r²SCAN+rVV10 is typically 20 to 30% too narrow, by our tests."], "caution": "Some of these results are doubtful; see the notes after them.", "structure": {"cell": {"a": 4.46, "b": 6.33, "c": 22.366}, "sites": [["Ba", "4i", 0, 0, 0.1976], ["Ba", "4i", 0, 0, 0.4012], ["Sr", "2a", 0, 0, 0], ["S", "2d", 0.5, 0, 0.5], ["S", "4j", 0.5, 0, 0.094], ["S", "4j", 0.5, 0, 0.2988]], "relaxed_in": "r²SCAN+rVV10", "starting_structure": "a calculated one from the Alexandria database"}, "values": {"sites": {"Ba1": {"Vzz_1e21_V_per_m2": 1.5, "asymmetry": 0.87, "isotope": "137Ba", "quadrupole_coupling_size_MHz": 8.57, "highest_NQR_line_MHz": 4.79}, "Ba2": {"Vzz_1e21_V_per_m2": -0.39, "asymmetry": 0.94, "isotope": "137Ba", "quadrupole_coupling_size_MHz": 2.21, "highest_NQR_line_MHz": 1.26}, "Sr": {"Vzz_1e21_V_per_m2": 2.28, "asymmetry": 0.8, "isotope": "87Sr", "quadrupole_coupling_size_MHz": 16.8, "highest_NQR_line_MHz": 2.66}, "S1": {"Vzz_1e21_V_per_m2": 2.49, "asymmetry": 0.23, "Vzz_axis": "along b (towards a neighbouring Sr)", "isotope": "33S", "quadrupole_coupling_size_MHz": 4.18, "highest_NQR_line_MHz": 2.11}, "S2": {"Vzz_1e21_V_per_m2": -0.99, "asymmetry": 0.66, "Vzz_axis": "along b (towards a neighbouring Ba)", "isotope": "33S", "quadrupole_coupling_size_MHz": 1.65, "highest_NQR_line_MHz": 0.885}, "S3": {"Vzz_1e21_V_per_m2": 0.18, "asymmetry": 0.98, "isotope": "33S", "quadrupole_coupling_size_MHz": 0.302, "highest_NQR_line_MHz": 0.174}}}, "ground_state": {"method": "r²SCAN+rVV10", "program": "dft", "energy_above_hull_meV_per_atom": 12, "magnetic_order": "none"}, "notes_on_the_results": {"notes": ["By Löwdin's projections, S1's p orbital along the axis of Vzz holds 1.61 electrons, and the two across it 1.62 each on average; S2's p orbital along the axis of Vzz holds 1.62 electrons, and the two across it 1.62 each on average; S3's p orbital along the axis of Vzz holds 1.61 electrons, and the two across it 1.61 each on average. These counts move charge from anions to cations, so they compare only between sites with like neighbours, and to about 0.03 electron. In our tests an imbalance of under 0.2 electron followed the gradient poorly.", "Where the asymmetry is near 1, Vzz's sign and axis say little."]}, "run_times": {"this_property": ["r²SCAN+rVV10 single point with electric field gradients (10 atoms, 120 k-points): 17 s on 4 vCPUs (AMD EPYC).", "r²SCAN+rVV10 single point (10 atoms, 120 k-points): 23 s on 4 vCPUs (AMD EPYC).", "Together these used 2.7 vCPU-minutes."]}}